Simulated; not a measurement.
{"material": "amorphous Si₇₂Y₂₈ oxynitride with 10% N", "nominal_atomic_percent": {"N": 6.39, "O": 57.53, "Si": 25.98, "Y": 10.1}, "how_its_cells_were_made": "The learned potential PET-MAD-S 1.6 cooled 6 melts of about 99 atoms (starting temperature 3900 to 4400 K) at 86 to 97 K/ps, with its pressure corrected to DFT's, to 45% of their starting temperature, and then to 300 K in a few ps. VASP, in r²SCAN+rVV10 without spin, then relaxed each glass's atoms and volume at 0 K. Springs kept the hot anions from pairing. So fast a quench leaves more disorder than a real glass has, and the composition may really crystallise or unmix.", "cell": "Number 1 of 6. One cell's values scatter about the glass's.", "atoms_in_the_cell": {"N": 6, "O": 58, "Si": 26, "Y": 10}, "structure": {"method": "A learned potential's quench, last relaxed in r²SCAN+rVV10 by our DFT code.", "cubic_cell_side_angstrom": 10.949, "positions_angstrom": {"N": [[6.44, 10.31, 0.06], [7.92, 3.99, 8.85], [5.3, 4.4, 8.19], [8.62, 9.64, 8.99], [5.16, 5.0, 4.43], [1.69, 7.75, 0.76]], "O": [[0.73, 3.54, 8.68], [5.29, 2.37, 5.37], [6.73, 8.52, 6.47], [9.71, 3.09, 6.72], [7.19, 6.12, 7.25], [10.01, 5.75, 6.22], [3.25, 4.58, 6.3], [4.07, 6.5, 1.69], [10.34, 6.36, 0.99], [0.69, 7.57, 5.02], [6.62, 6.2, 0.43], [10.25, 8.38, 7.02], [1.49, 1.08, 9.29], [1.22, 6.52, 7.41], [5.38, 10.58, 5.44], [8.19, 6.43, 2.39], [2.97, 7.51, 9.25], [10.79, 10.72, 2.92], [6.42, 8.3, 1.96], [8.02, 10.08, 4.83], [2.6, 8.4, 3.07], [10.39, 5.26, 3.45], [1.54, 10.8, 0.52], [2.92, 8.86, 5.56], [10.16, 8.03, 2.92], [7.18, 3.91, 6.16], [3.08, 0.66, 5.38], [2.96, 5.05, 8.87], [7.06, 0.07, 7.21], [0.97, 1.72, 6.79], [9.42, 1.89, 2.36], [7.16, 3.6, 3.65], [4.71, 6.84, 6.46], [5.28, 10.54, 2.59], [5.7, 7.59, 8.81], [10.78, 1.92, 0.19], [9.5, 6.91, 8.96], [3.86, 3.03, 2.54], [3.16, 2.58, 7.94], [2.43, 2.46, 0.37], [0.78, 10.36, 5.51], [4.36, 0.03, 9.38], [1.03, 2.31, 3.12], [1.63, 5.05, 1.37], [8.66, 1.36, 8.96], [4.09, 8.97, 0.83], [8.12, 2.46, 0.2], [6.22, 1.77, 9.43], [10.07, 1.68, 4.74], [2.85, 6.31, 4.56], [0.2, 9.0, 9.58], [0.83, 5.92, 9.9], [8.44, 8.4, 0.42], [9.67, 0.29, 6.91], [4.8, 1.44, 0.66], [9.1, 10.87, 0.48], [4.71, 4.08, 0.37], [2.73, 10.4, 7.54]], "Si": [[1.98, 6.35, 8.83], [4.11, 5.72, 5.47], [6.86, 4.57, 7.68], [5.46, 0.64, 10.35], [6.81, 10.0, 5.85], [2.28, 10.33, 5.99], [9.32, 1.55, 0.79], [1.53, 2.29, 8.19], [0.02, 7.01, 6.43], [10.7, 1.35, 3.25], [0.96, 6.25, 0.55], [8.05, 9.83, 10.62], [10.37, 1.66, 6.36], [7.45, 7.32, 1.2], [3.92, 2.79, 0.91], [9.89, 8.42, 8.71], [2.27, 7.84, 4.54], [3.75, 4.12, 7.78], [7.68, 2.52, 9.57], [9.84, 6.48, 2.54], [3.14, 7.82, 1.61], [8.49, 0.08, 8.01], [6.11, 3.68, 4.91], [1.32, 1.35, 10.9], [5.55, 9.56, 1.4], [6.07, 7.31, 7.29]], "Y": [[10.04, 9.47, 4.67], [9.97, 4.86, 8.41], [4.6, 0.8, 7.19], [10.94, 9.26, 1.11], [2.47, 9.65, 9.61], [9.1, 4.05, 4.85], [4.83, 6.07, 10.01], [5.67, 4.99, 2.21], [4.48, 1.01, 3.84], [1.95, 4.21, 3.19]]}}, "density": {"method": "The volume that VASP's r²SCAN+rVV10 gave after the learned potential's quench.", "known_error": "It was 4% from the measured density (root mean square) in 45 oxide glasses and dense films.", "g_per_cm3": 3.33}, "thermal_conductivity": {"method": "Calculated by the harmonic theory of Allen and Feldman, in r²SCAN+rVV10 without spin, by our plane-wave PAW DFT code. That relaxed the cell's atoms again at its volume, to 0.003 eV/Å, and found its force constants by perturbation theory, at 500 eV and Γ. They were interpolated to 4×4×4 wavevectors, with the long-ranged forces of the Born charges. A mode's diffusivity sums its couplings to the others by the heat flux, and we gave that sum's delta function a Gaussian's standard deviation of 1.4 meV, which is four spacings of the lower half of the modes. The modes have Bose–Einstein statistics, and the structure is frozen at every temperature. Anharmonicity, the long free paths of sound waves, any electrons' heat and a film's interfaces are left out.", "known_error": "It usually reads low, and it failed its check on films. For about 55 bulk oxide glasses at room temperature, it gave a median 0.8 of the measured value, and 0.65 to 1.1 for eight in ten. About a quarter of those were measured as diffusivities, which we multiplied by our own heat capacities. For 19 oxide and nitride films the median was 0.8 too, but that range was 0.5 to 1.6, and it predicted the changes between one laboratory's films no better than assuming none. In–Zn and In–Ga–Zn oxides read 0.45 to 0.75, and no oxide of Hf or Zr could be checked. Other temperatures are nearly unchecked, and the cold values can be much lower still, as Si₃N₄'s was at 100 K.", "at_300_k_w_per_m_k": 0.776, "along_x_y_and_z_at_300_k_w_per_m_k": [0.785, 0.725, 0.819], "by_temperature_w_per_m_k": {"100 K": 0.389, "150 K": 0.538, "200 K": 0.643, "250 K": 0.719, "300 K": 0.776, "400 K": 0.857, "500 K": 0.907, "600 K": 0.941}}, "dielectric_response": {"method": "Perturbation theory in r²SCAN+rVV10 by our DFT code, on a shifted 2×2×2 mesh, with the ions' part from the harmonic modes at Γ. One soft mode can dominate that part in a cell.", "known_error": "These weren't themselves checked against measurements. In 356 oxide cells both constants were a median 2% above those of a method in VASP, whose static constant erred by about 25% against measured oxides. That one was 1.6 to 1.8 times too high for five of nine films with much La or Zr, and only 0.4 to 0.6 of the four highest measured constants, those of Nb₂O₅, SrTa₂O₆, LaLuO₃ and a bismuth borate.", "electronic_dielectric_constant": 2.88, "static_dielectric_constant": 9.01, "mean_born_charges_e": {"N": -2.2, "O": -1.86, "Si": 3.24, "Y": 3.68}}, "run_times": ["r²SCAN+rVV10 relaxation, perturbation theory with a field and Allen–Feldman sums in our DFT code (100 atoms): 434 s on 16 vCPUs (AMD EPYC)."]}